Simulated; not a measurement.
{"step": "MoOBr* → MoBr* + O*", "face": "tetragonal MoSi₂(112)", "about": "Part of a network of reactions for the thermal atomic layer deposition of MoSi2 on itself. The slab was cut from the crystal at rev-vdW-DF2's lattice (a = 3.215, c = 7.867 Å), and is 8.3 Å thick, with its lowest 57% of atoms held and Si outermost. In rev-vdW-DF2 it had the lowest surface energy of 19 endings of 9 low-index faces that aren't polar, each in its smallest cell, at chemical potentials midway between those of the film's equilibria with its two neighbouring solids. In rev-vdW-DF2's tests of this slab with Cl, CO and an adatom, a finer k-mesh than the energies' moved an energy of adsorption by up to 0.02 eV (1.8%), a wider cell (where the site was the same) by 0.03 eV (2.3%), and more held layers by 0.09 eV (7.4%), where the percentages are of those energies' mean size. Its outer atoms shift off their symmetric places, in patterns that lie within 0.02 eV a cell of one another. The film is taken to be this form of the crystal, though it may grow in another, or be amorphous.", "method": "Plane-wave PAW DFT in our DFT code. rev-vdW-DF2 made the structures and vibrations, from starts that learned potentials proposed, and r²SCAN+rVV10, optB88-vdW and RPBE are single points on those structures. optB88-vdW is close kin to rev-vdW-DF2, so their agreement shows little, and RPBE has no dispersion, so it binds large fragments too weakly. A star marks what is adsorbed. Each fragment is alone in its cell on a clean face, where a film that grows is crowded and rough. Energies are electronic, with no zero-point energy unless they say so. The slab is Mo24Si60, with its lowest 48 atoms held, in a cell of 1.24 nm² by 25 Å, with a dipole correction. Its k-mesh is 2×2 shifted for structures and 3×3 for energies, which are extrapolated from a Gaussian smearing of 0.2 eV. Each energy had a search for lower electronic states. rev-vdW-DF2's also tested for a magnet, and the other methods have spin only where it found one. Wavenumbers are with the slab held still, so by the reduced mass the stretch of a bond to one of its atoms is too low, by up to about half where that atom is much the lighter. Reactants and products are each at their lowest found, and apart, from runs that aren't among those timed here. Atoms count as bonded within 1.22 times the sum of their covalent radii plus 0.1 Å, and hollows of different stacking aren't told apart.", "search": "The learned potential PET-MAD began 18 scans and 40 guesses with the bonds half made, and refined the lowest, which it also tried at 24 other places. Another learned potential climbed from 32 copies of the lowest tops. DFT tried 3 of the lowest paths, and a lower one may exist. Moves between sites and conformers are taken to be faster than the step. One calculator jumped between all these structures, which is the likely cause of any warning on its trajectory's energy.", "known_errors": ["Against 15 barriers of small molecules on Ru, Rh, Ir and NiAl, derived from measurements (three are those of functionals that match molecular beams, one of them RPBE), the mean absolute error was 0.41 eV (46% of the mean size) in rev-vdW-DF2, 0.50 (55%) in r²SCAN+rVV10, 0.35 (39%) in optB88-vdW and 0.16 (18%) in RPBE. On average rev-vdW-DF2 put the 7 from the gas 0.56 eV (77%) too low, the 5 splittings on the surface 0.29 eV (31%) too low and the 3 recombinations 0.28 eV (22%) too high. In rev-vdW-DF2, 29 differences between them of over 0.2 eV (0.87 on average) were 58% off, and 86% had the right sign. So rev-vdW-DF2 missed our pass mark (0.2 eV and 25%, with differences under 50% off and 85% right in sign). RPBE met it. Trends between faces are barely tested. No measured case had a halogen, a precursor or a large ligand, or was on Mo or a silicide.", "In all 26 whole reactions that were checked against tabulated enthalpies (of metal halides, carbonyls and RuO₄), all four methods put the way from the gaseous precursor to the film too far uphill, by a mean 1.6 to 1.9 eV a molecule (47% to 57% of the mean size). Their spread doesn't show this error, and how it's shared among the steps is unknown.", "A random 162 steps were searched again on PET-MAD alone, about three times as hard and from another seed. In rev-vdW-DF2 its top was over 0.1 eV lower (about 14% of a typical barrier) in 24, and that much higher in 11. Only 10 of the lower ones were converged saddles that lead to the products, and those were at most 0.5 eV lower.", "As a test of the program alone, VASP made r²SCAN+rVV10 single points on the same structures for 1099 steps of smaller fragments without spin. Its barriers differed from our DFT code's by a mean 0.004 eV (0.6% of their mean size), and by at most 0.03."], "outcome": "The top is a saddle that was converged on DFT's forces, with a negative curvature along its mode. DFT relaxations from its two sides gave the structures before and after it. Those could stop at 0.05 eV/Å, so either may be a shelf and no true minimum.", "top_above_the_reactants_eV": {"rev-vdW-DF2": 1.01, "r²SCAN+rVV10": 1.17, "optB88-vdW": 0.99, "RPBE": 1.12, "range": "0.18 eV, 17% of their mean size (0.18 eV without RPBE)"}, "reaction_energy_eV": {"rev-vdW-DF2": -0.05, "r²SCAN+rVV10": 0.0, "optB88-vdW": -0.07, "RPBE": -0.03, "range": "0.07 eV, of values near zero (0.07 eV without RPBE)", "signs": "too near zero to tell"}, "rates": {"about": "By transition-state theory, at kT/h over the highest in free energy of the top and the two sides, with no tunnelling, diffusion or count of equivalent paths. Where two fragments meet, a constant is per site, and is to be multiplied by both coverages. The adsorbate's atoms vibrate harmonically on a rigid slab, with imaginary modes and those under 50 cm⁻¹ raised to that, which understates the entropy of what is loosely bound.", "°C": [200, 300, 400], "forward": {"rev-vdW-DF2_zero_point_change_to_the_top_eV": -0.02, "rev-vdW-DF2_prefactor_over_the_top_at_300_°C_per_s": "5.4e+12", "log10_rate_constant_per_s": {"rev-vdW-DF2": [2.2, 4.0, 5.3], "r²SCAN+rVV10": [0.5, 2.6, 4.1], "optB88-vdW": [2.4, 4.2, 5.5], "RPBE": [1.0, 3.1, 4.5], "range": [1.9, 1.6, 1.4], "range_without_RPBE": [1.9, 1.6, 1.4]}}, "backward": {"rev-vdW-DF2_zero_point_change_to_the_top_eV": -0.03, "rev-vdW-DF2_prefactor_over_the_top_at_300_°C_per_s": "8.3e+12", "log10_rate_constant_per_s": {"rev-vdW-DF2": [1.8, 3.8, 5.2], "r²SCAN+rVV10": [0.7, 2.8, 4.4], "optB88-vdW": [1.8, 3.8, 5.2], "RPBE": [0.9, 3.0, 4.5], "range": [1.1, 1.0, 0.8], "range_without_RPBE": [1.1, 1.0, 0.8]}}}, "in_rev-vdW-DF2": {"apart": {"MoOBr*": "Mo to 2 Mo and 5 Si; O to 1 Si", "MoBr*": "Mo to 2 Mo and 5 Si", "O*": "O to 1 Mo and 2 Si"}, "along_the_path": {"before": {"eV_against_the_top_on_the_structures_mesh": -0.15, "parting_Mo1–O3_Å": 2.05, "bonded": "Mo to 2 Mo and 5 Si; O to 1 Mo and 1 Si"}, "top": {"eV_against_the_top_on_the_structures_mesh": 0.0, "parting_Mo1–O3_Å": 2.27, "bonded": "Mo to 2 Mo and 5 Si; O to 1 Mo and 2 Si"}, "after": {"eV_against_the_top_on_the_structures_mesh": -0.6, "parting_Mo1–O3_Å": 3.07, "bonded": "Mo to 2 Mo and 5 Si; O to 1 Mo and 2 Si"}}, "at_the_top": {"bonds_to_the_slab_Å": {"Mo1–Si(s)": [2.49, 2.52, 2.56, 2.61, 2.77], "Mo1–Mo(s)": [2.99, 3.32], "O3–Si(s)": [1.72, 2.22], "O3–Mo(s)": [2.19]}, "own_bonds_Å": {"Mo1–Br2": 2.44, "Mo1–O3": 2.27}, "bader_charge_e": -1.24, "bader_charges_e": {"Mo1": 0.62, "Br2": -0.45, "O3": -1.41}, "work_function_eV": {"clean": 4.58, "with_it": 4.93}, "d_band_centre_of_the_bonded_atoms_when_clean_eV": -0.28, "largest_move_of_a_slab_atom_Å": 0.39, "wavenumbers_cm-1": "112i 29 36 134 155 182 278 367 543", "structure_Å": "Mo1 0.00 0.00 0.75; Br2 -0.27 -0.24 3.17; O3 2.10 0.82 0.51; Si(s) -0.16 0.13 -1.80; Mo(s) -0.95 2.53 -1.16; Mo(s) 2.24 -0.64 -1.13; Si(s) 1.40 2.08 -0.43; Si(s) -1.72 -1.54 -0.46; Si(s) -2.29 0.82 0.09; Si(s) 0.66 -2.31 0.09; Si(s) 4.29 0.75 0.10"}}, "run_times": ["a search for a fragment's poses with the learned potential PET-MAD (87 atoms): 553 s on 16 vCPUs (AMD EPYC).", "a search for a step's saddles with the learned potential PET-MAD (87 atoms): 835 s on 16 vCPUs (AMD EPYC).", "rev-vdW-DF2 search for a saddle and its ends in our DFT code, with the learned potential PET-MAD choosing the steps, 2 runs (87 atoms): 514 to 734 s each on 16 vCPUs (AMD EPYC).", "rev-vdW-DF2 relaxation of a slab in our DFT code (84 atoms): 23 s on 16 vCPUs (AMD EPYC).", "rev-vdW-DF2 single point on a slab in our DFT code, with a search for lower electronic states, 3 runs (84 to 87 atoms): 16 to 219 s each on 16 vCPUs (AMD EPYC).", "r²SCAN+rVV10 single point on a slab in our DFT code, with a search for lower electronic states, 2 runs (84 to 87 atoms): 92 to 127 s each on 16 vCPUs (AMD EPYC).", "optB88-vdW single point on a slab in our DFT code, with a search for lower electronic states, 2 runs (84 to 87 atoms): 29 to 51 s each on 16 vCPUs (AMD EPYC).", "RPBE single point on a slab in our DFT code, with a search for lower electronic states, 2 runs (84 to 87 atoms): 35 to 41 s each on 16 vCPUs (AMD EPYC).", "searches for saddles and their ends with a learned potential, and not DFT (87 atoms): 17 s on one shared H100.", "rev-vdW-DF2 force constants of an adsorbate by finite differences in our DFT code (87 atoms): 269 s on 16 vCPUs (AMD EPYC)."]}